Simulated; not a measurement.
{"formula": "NaBiWO4(SeO4)", "space_group": "I-4", "property": "orbital make-up of the electronic states", "method": {"name": "r²SCAN, with Löwdin's projections of the states", "program": "our DFT code", "known_error": "In our tests on 61 crystals, our DFT code and VASP agreed within 0.05 eV on a centre and 1 point on a share nine times in ten, but another choice of orbitals often changes a share by 10 to 60% of itself, and typically moves a centre by 0.1 eV, or by 0.3 for an early metal's d and 0.7 for a metal's p."}, "notes": ["Our DFT code projects the states on free atoms' orbitals, made orthogonal by Löwdin's method, and our own script averages over energy, so counts and shares are approximate.", "A shell's centre is the mean energy of the middle 80% of its filled states, over all its element's atoms, and its marks are the means around their 10% and 90% points. Its count includes its share of the bonds, so a formally empty shell has one too.", "What a shell has below the lowest energy that is counted, as in the 2s bands of N, O and F, is left out, so its count can be short.", "Energies are from the valence-band top, and states are counted down to −12 eV, or −17 for Bi 6s. A shell may have gaps between its marks, so its centre is a mean and needn't be a level. Weight in a distant band can pull a mark far out, and the centre too.", "The shares of the highest filled and the lowest empty state are means over any states that are degenerate with them. Those within 0.3 eV can differ, since a flatter band nearby can outweigh that state.", "The rest of the states lies in shells that aren't named, such as most elements' outer s, or in no orbital, as between the atoms. Most metals' empty p shells aren't projected on, so their neighbours' counts and shares take in part of that weight.", "These states are calculated without spin–orbit coupling, which would split Bi 6p, Se 4p and W 5d.", "The remaining notes are on the crystal's structure and ground state.", "With spin–orbit coupling a gap in r²SCAN is usually too narrow, so it needn't be nearer the real one than the gap without."], "structure": {"cell": {"a": 5.202, "c": 11.557}, "sites": [["Na", "2a", 0, 0, 0], ["Bi", "2c", 0, 0.5, 0.25], ["W", "2b", 0, 0, 0.5], ["Se", "2d", 0, 0.5, 0.75], ["O", "8g", 0.1345, 0.2542, 0.4154], ["O", "8g", 0.1457, 0.7211, 0.8293]], "relaxed_in": "r²SCAN", "starting_structure": "a calculated one from the Open Quantum Materials Database"}, "values": {"filled_shells": {"Bi 6s": {"electrons_per_atom": 1.8, "centre_eV": -7.59, "lower_mark_eV": -10.1, "upper_mark_eV": -0.5}, "Bi 6p": {"electrons_per_atom": 1.1, "centre_eV": -4.07, "lower_mark_eV": -6.5, "upper_mark_eV": -1.9}, "W 5d": {"electrons_per_atom": 3.1, "centre_eV": -3.65, "lower_mark_eV": -4.8, "upper_mark_eV": -2.3}, "Se 4p": {"electrons_per_atom": 1.4, "centre_eV": -5.73, "lower_mark_eV": -6.1, "upper_mark_eV": -3.7}, "O 2p": {"electrons_per_atom": 4.9, "centre_eV": -2.31, "lower_mark_eV": -5.5, "upper_mark_eV": -0.5}}, "shares_within_0.3_eV_of_the_valence_band_top_percent": {"O 2p": 87, "Bi 6s": 9, "W 5d": 1, "the rest": 2}, "shares_within_0.3_eV_of_the_conduction_band_bottom_percent": {"Bi 6p": 32, "O 2p": 26, "W 5d": 20, "Se 4p": 1, "the rest": 21}, "shares_of_the_highest_filled_state_percent": {"O 2p": 84, "Bi 6s": 12, "W 5d": 1, "the rest": 2}, "shares_of_the_lowest_empty_state_percent": {"Bi 6p": 39, "O 2p": 22, "W 5d": 16, "Se 4p": 1, "the rest": 23}}, "ground_state": {"method": "r²SCAN", "program": "our DFT code", "energy_above_hull_meV_per_atom": 0, "magnetic_order": "none"}, "notes_on_the_results": {"notes": ["The remaining notes are on the crystal's structure and ground state.", "Without spin–orbit coupling, a wide gap in r²SCAN of an oxide of Bi is typically within about 10% of the measured edge of absorption."]}, "run_times": {"this_property": ["Our DFT code, r²SCAN single point with density of states (12 atoms, 6×6×6 k-mesh, 12×12×12 k-mesh for the density of states): 39 s on 16 vCPUs (Intel Xeon)."]}}